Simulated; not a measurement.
{"formula": "Cu2AgGa2", "space_group": "Cmmm", "property": "optical response and colour of a metal", "method": {"name": "r²SCAN", "program": "dft", "known_error": "In our tests on 21 metals, its reflectance near 633 nm missed the measured one by 4 percentage points in the median, but by 19 to 28 in copper, TiN and AuAl₂, and in an earlier test by 38 in VN."}, "notes": ["The spectrum is that of independent particles, without local fields or spin–orbit coupling. The free electrons' damping isn't calculated, but taken as 0.1 eV. The transitions between bands are smeared by 0.1 eV, and their lifetimes, which would smooth peaks and dips, are left out.", "A reflectance is a flat surface's at normal incidence, and the colour is that of its mirror reflection in daylight. They and ε are means over polarisations. The film is free-standing and has that mean ε, and the sunlight is AM1.5G. The sphere is far smaller than the wavelength, and a value for a range is a mean over photon energy.", "r²SCAN puts the filled d bands of Cu and Ag too high, so any transitions from them begin too low, in a true metal by some tenths of an eV.", "The lowest plasmon is taken as the first energy at which ε₁ rises through zero with an ε₂ under 2, or under 5 if that zero is sharp. The strongest peak of energy loss can lie far higher. Over 8 eV ε₁ often grazes zero, so the plasmon can be many eV wide, and another zero could have counted. Its energy hasn't been tested against measurement."], "structure": {"cell": {"a": 2.765, "b": 13.397, "c": 4.102}, "sites": [["Cu", "4i", 0, 0.3279, 0], ["Ag", "2a", 0, 0, 0], ["Ga", "4j", 0, 0.147, 0.5]], "relaxed_in": "r²SCAN", "starting_structure": "a calculated one from the Alexandria database"}, "values": {"unscreened_plasma_energy_of_free_electrons_eV": 7.44, "least_unscreened_plasma_energy_over_polarisations_eV": 6.28, "polarisation_of_plasmon_and_onset": "along c", "lowest_plasmon_eV": 13.15, "interband_onset_eV": null, "reflectance_percent": {"450 nm": 66, "550 nm": 67, "633 nm": 71, "650 nm": 72}, "permittivity_at_633_nm": {"ε1": -13, "ε2": 18}, "interband_ε2": {"0.5 eV": 48, "0.75 eV": 43, "1 eV": 34, "1.25 eV": 29, "1.5 eV": 24, "2 eV": 17, "3 eV": 11, "5 eV": 5.8}, "plasmonic_quality_−ε1/ε2_at_633_nm": 0.72, "colour_CIELAB": {"L*": 86, "a*": 2, "b*": 2, "C*": 2}, "sunlight_absorbed_by_an_opaque_piece_percent": 26, "daylight_through_a_10_nm_film_percent": 22, "width_of_hyperbolic_range_eV": 0.0, "absorption_of_a_small_sphere_in_water_um2_per_um3": {"400 to 700 nm": 14, "700 to 1350 nm": 3.3}, "mean_interband_ε2_from_800_to_2500_nm": 35}, "ground_state": {"method": "r²SCAN", "program": "dft", "energy_above_hull_meV_per_atom": 96, "magnetic_order": "none"}, "notes_on_the_results": {"notes": ["The free electrons' plasma energy is 7.44 eV (7.3 along a, 6.3 along b and 8.5 along c). The plasmon is given for light polarised along c, where the crystal conducts best. With the transitions between bands, the lowest plasmon lies at 13.15 eV, where that polarisation's ε₁ rises through zero and ε₂, with the free electrons' part, is 0.88.", "For light polarised along c, the ε₂ of the transitions between bands is already over 1 at 0.3 eV, the lowest energy that is looked at, so no onset is given. A clear window, in which it stays under 1 just above the plasmon, is looked for only where the plasmon lies under 5 eV.", "At 633 nm, by axis, ε is −21 + 16i along a, −2.5 + 25i along b and −16 + 14i along c. Depending on the polarisation, it reflects 79% along a, 59% along b and 74% along c, a contrast of 20 points.", "The absorption of a small sphere of it in water has no strong, clear peak between 0.5 and 5 eV, but rises to 93 μm² per μm³ by 5 eV. The sphere's plasmon needs ε₁ near −3.5 and a small ε₂."]}, "run_times": {"this_property": ["r²SCAN single point with independent-particle optics (5 atoms, 972 k-points, 67 bands, k·p interpolation between the k-points): 71 s on 4 vCPUs (AMD EPYC)."]}}